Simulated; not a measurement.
{"formula": "FeZn3", "space_group": "Pm-3m", "property": "magnetocrystalline anisotropy and orbital moments", "method": {"name": "r²SCAN with spin–orbit coupling, by second variation with a local stand-in for r²SCAN's exchange–correlation kernel in the spins' response", "program": "dft", "known_error": "We haven't tested its orbital moments against measurements."}, "notes": ["Orbital moments are means over a site's atoms, within atomic spheres, in second variation, and positive where parallel to the atom's spin.", "The finest k-mesh has 686 points, with 42 empty bands and a smearing of 0.1 eV.", "The remaining notes are on the crystal's structure and ground state.", "r²SCAN puts the magnetic metals Cr, Fe and Co too low in energy beside many of their compounds, so one that has been made can seem unstable, most of all where that element is among its competing phases.", "r²SCAN can give a metal moments that are too large, or that the real one lacks, and can choose the wrong order."], "caution": "The crystal's structure or ground state is in some doubt; see the notes after the results.", "structure": {"cell": {"a": 3.734}, "sites": [["Fe", "1a", 0, 0, 0], ["Zn", "3c", 0, 0.5, 0.5]], "relaxed_in": "r²SCAN", "starting_structure": "a calculated one from the Open Quantum Materials Database"}, "values": {"anisotropy_constant_MJ_per_m3": null, "spin_magnetisation_T": 0.49, "orbital_moments_μB": {"spins along a": {"Fe": 0.049}}}, "ground_state": {"method": "r²SCAN", "program": "dft", "energy_above_hull_meV_per_atom": 2, "magnetic_order": "ferromagnetic"}, "notes_on_the_results": {"notes": ["Spin–orbit coupling is added to the collinear state by second variation. In r²SCAN the spin moments within atomic spheres are Fe 2.52, Zn −0.06 μB.", "The crystal and its order are cubic, so to second order in the coupling no direction is favoured. The fourth-order constant that is left isn't calculated. In a metal it is usually some hundredths of a MJ/m³, but can be much more where an atom has a large orbital moment.", "The remaining notes are on the crystal's structure and ground state.", "Learned potentials relaxed some other structures of this formula and put them higher, and DFT didn't calculate them, so one may still be lower."]}, "run_times": {"this_property": ["r²SCAN single point with force-theorem magnetic anisotropy (4 atoms, 686 k-points, spin-polarised): 15 s on 4 vCPUs (AMD EPYC)."]}}